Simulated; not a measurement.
{"formula": "SrBi2ZrO6", "space_group": "R3", "property": "electric field gradients and quadrupole couplings", "method": {"name": "r²SCAN", "program": "dft", "known_error": "In our tests on 74 crystals, 83 quadrupole couplings of various elements lay typically 10% from the measured ones, and within 25% four times in five, though small ones can be far off."}, "notes": ["The gradients are for atoms at rest. Vzz is the tensor's principal value of largest size. A coupling is the size of eQVzz/h, for the isotope's tabulated quadrupole moment Q (Stone, IAEA, INDC(NDS)-0833, 2021, and for Bi arXiv:2503.19488). A site's number counts its element's sites in the structure's order. The gradients are calculated with harder PAW data than usual, which can change the gradients at elements other than Bi by about a tenth.", "Spin–orbit coupling is left out, which can move the gradients at and beside Bi. In our tests it moved some heavy elements' by next to nothing, and Bi's in Bi₂Se₃ by over half.", "The remaining notes are on the crystal's structure and ground state.", "With spin–orbit coupling a gap in r²SCAN is usually too narrow, so it needn't be nearer the real one than the gap without."], "caution": "The crystal's structure or ground state is in some doubt; see the notes after the results.", "structure": {"cell": {"a": 6.033, "c": 15.103}, "sites": [["Bi", "3a", 0, 0, 0], ["Bi", "3a", 0, 0, 0.4985], ["Sr", "3a", 0, 0, 0.7202], ["Zr", "3a", 0, 0, 0.2084], ["O", "9b", 0.0729, 0.4113, 0.7704], ["O", "9b", 0.0745, 0.7333, 0.264]], "relaxed_in": "r²SCAN", "starting_structure": "a guess, made by putting other elements into a known structure and scaling its cell"}, "values": {"sites": {"Bi1": {"Vzz_1e21_V_per_m2": -49.6, "asymmetry": 0.0, "Vzz_axis": "along c", "isotope": "209Bi", "quadrupole_coupling_size_MHz": 506, "highest_NQR_line_MHz": 84.3}, "Bi2": {"Vzz_1e21_V_per_m2": -10.4, "asymmetry": 0.0, "Vzz_axis": "along c", "isotope": "209Bi", "quadrupole_coupling_size_MHz": 106, "highest_NQR_line_MHz": 17.7}, "Sr": {"Vzz_1e21_V_per_m2": 7.32, "asymmetry": 0.0, "isotope": "87Sr", "quadrupole_coupling_size_MHz": 54.0, "highest_NQR_line_MHz": 9.0}, "Zr": {"Vzz_1e21_V_per_m2": 6.78, "asymmetry": 0.0, "isotope": "91Zr", "quadrupole_coupling_size_MHz": 28.9, "highest_NQR_line_MHz": 8.66}, "O1": {"Vzz_1e21_V_per_m2": 6.26, "asymmetry": 0.33, "isotope": "17O", "quadrupole_coupling_size_MHz": 3.87, "highest_NQR_line_MHz": 1.14}, "O2": {"Vzz_1e21_V_per_m2": 3.71, "asymmetry": 0.48, "isotope": "17O", "quadrupole_coupling_size_MHz": 2.3, "highest_NQR_line_MHz": 0.662}}}, "ground_state": {"method": "r²SCAN", "program": "dft", "energy_above_hull_meV_per_atom": 92, "magnetic_order": "none"}, "notes_on_the_results": {"notes": ["By Löwdin's projections, Bi1's p orbital along the axis of Vzz holds 0.65 electrons, and the two across it 0.52 each on average; Bi2's p orbital along the axis of Vzz holds 0.55 electrons, and the two across it 0.52 each on average. These counts move charge from anions to cations, so they compare only between sites with like neighbours, and to about 0.03 electron. In our tests an imbalance of under 0.2 electron followed the gradient poorly.", "The remaining notes are on the crystal's structure and ground state.", "The crystal's relaxation moved far from the starting structure.", "Without spin–orbit coupling, a wide gap in r²SCAN of an oxide of Bi is typically within about 10% of the measured edge of absorption."]}, "run_times": {"this_property": ["r²SCAN single point with electric field gradients (10 atoms, 6×6×6 k-mesh, 800 eV cutoff): 27 s on 4 vCPUs (AMD EPYC).", "r²SCAN single point (10 atoms, 6×6×6 k-mesh): 17 s on 4 vCPUs (AMD EPYC).", "Together these used 2.9 vCPU-minutes."]}}